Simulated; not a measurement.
{"formula": "Pb3O4", "space_group": "P4_2/mbc", "property": "effective masses", "method": {"name": "r²SCAN without spin–orbit coupling or phonons, as the bare bands' conductivity masses, averaged over each edge's carriers at 300 K", "program": "The DFT code and BoltzTraP2 26.3.1", "known_error": "In our tests against HSE06 with spin–orbit coupling, r²SCAN's mean masses were 8% off for the electrons of 12 semiconductors and 13% off for the holes of nine, which were mostly too light."}, "notes": ["A carrier's mass is the harmonic mean over directions.", "The distance to the next band is the least at one k-point, among the states within 0.1 eV of the edge.", "Spin–orbit coupling on its heavy atoms can change the masses markedly.", "The remaining notes are on the crystal's structure and ground state.", "The gap in r²SCAN is typically 20 to 30% too narrow, by our tests."], "caution": "Some of these results are doubtful; see the notes after them.", "structure": {"cell": {"a": 8.902, "c": 6.631}, "sites": [["Pb", "4d", 0, 0.5, 0.25], ["Pb", "8h", 0.1453, 0.1641, 0], ["O", "8g", 0.3289, 0.8289, 0.25], ["O", "8h", 0.0945, 0.6342, 0]], "relaxed_in": "r²SCAN", "starting_structure": "a measured one from the Crystallography Open Database"}, "values": {"electron_mass_mₑ": 0.42, "electron_masses_by_direction_mₑ": {"in the ab plane": 0.4, "along c": 0.45}, "electron_density_of_states_mass_mₑ": 0.4, "effective_density_of_conduction_states_at_300_K_per_cm3": 6.4e+18, "conduction_bottom_at": "Γ", "distance_to_the_next_conduction_band_eV": 0.97, "hole_mass_mₑ": 1.7, "hole_masses_by_direction_mₑ": {"in the ab plane": 1.8, "along c": 1.5}, "hole_density_of_states_mass_mₑ": 3.2, "effective_density_of_valence_states_at_300_K_per_cm3": 1.4e+20, "valence_top_at": "M", "distance_to_the_next_valence_band_eV": 0.0}, "ground_state": {"method": "r²SCAN", "program": "dft", "energy_above_hull_meV_per_atom": 0, "magnetic_order": "none"}, "notes_on_the_results": {"notes": ["Two bands meet at the valence top.", "A check of the slopes at some points suggests that the interpolation makes the holes about 7% too light."]}, "run_times": {"this_property": ["r²SCAN single point with band energies, 6 runs (28 atoms, 16 k-points): from 10 s (bands at 24 k-points) to 35 s (bands at 320 k-points) on 16 vCPUs (AMD EPYC), summing to 2.4 min.", "r²SCAN single point with band energies (28 atoms, 16 k-points, bands at 1 k-point): 12 s on 4 vCPUs (AMD EPYC).", "BoltzTraP2, band interpolation and Boltzmann transport (28 atoms, 5 bands, 560 irreducible k-points): 13 s on 4 vCPUs (Intel Xeon).", "Together these used 40 vCPU-minutes."]}}